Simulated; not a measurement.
{"film": "amorphous Ga–Zn oxide (Ga:Zn = 2:1)", "defect": "one added H", "method": "Plane-wave PAW DFT in VASP 6.6.1, with the potentials In_d, Ga_d_GW, Zn, O and H, at 450 eV, in a periodic amorphous cell of about 72 metal atoms, made self-consistent at the one k-point (¼, ¼, ¼). Each run begins with a rough one in PBEsol, which in a charged cell gives a BRMIX warning, as it starts from neutral atoms. Every run is a single point at a structure that r²SCAN relaxed in our DFT code, in a cell that a learned potential had quenched. A defect's structure is a minimum from a search about one site. It needn't be the lowest there, nor its charge the stable one. The cell has one defect for about 100 O, and a uniform background cancels any charge. Its O are matched to the perfect film's by the least movement, which also names any vacant site, and a distance from the defect is from the nearest of that site and its H. r²SCAN and LAK are meta-GGAs, and HSE06 is a screened hybrid. A quadrupole coupling, as NMR sees it, is C_Q = eQV_zz/h, where V_zz is the largest principal value in size of the electric field gradient at the nucleus, with the atoms at rest and no spin. η is that tensor's asymmetry, from 0 to 1, and near 1 the sign of C_Q means little. Q is 2.85783 for ²H, −25.58 for ¹⁷O, 772 for ¹¹⁵In, 107 for ⁷¹Ga and 122 for ⁶⁷Zn, in mb (Pyykkö, Mol. Phys. 116, 1328, 2018), the last good to 8%. The cores are frozen, so their polarisation is left out. The atoms described are any H, any hydroxyl's O, the nearest metal to any H on metal and, where electrons are trapped, the nearby metal or pair of metals whose spheres gain most s electrons in r²SCAN. Beside an H, those must also match the metals that hold the electrons in our DFT code. If that leaves no O or no metal, the most changed one is added, which is that within 4 Å whose 1s level the defect moves most, up or down. In, Ga and Zn count as bonded to O within 2.65, 2.35 and 2.5 Å, and to H within 2.45, 2.2 and 2.25, and H to O within 1.3.", "film's_making": "The film is modelled by 8 cubic, periodic and stoichiometric cells of 168 atoms, with no surface and no hydrogen of their own. A learned potential cooled each from a melt, at 10 K/ps from 1,900 to 700 K, at no pressure. r²SCAN relaxed the cells to zero pressure, though a cube keeps a shear stress of about 1 GPa, and aged them: it put a vacancy (neutral, and +2) or a proton at each O, or a hydride beside each metal atom, relaxed, undid that and relaxed again, and kept any form that was over 0.04 eV lower with no O–O or metal–metal bond. A wider search can still find lower ones. A sputtered or ALD film isn't made so, and its structure may differ.", "known_errors": "Against PySCF's r²SCAN with all electrons in 11 small molecules, the gradients at In, Ga and Zn were on average 10 to 12% too small with the usual potentials, and 2 to 4% with semicore ones, which free the next s and p shells. With either they were about 4% too small at O, and 3% too large at H. In four cells of amorphous InGaZnO₄, semicore potentials raised In's by 10%, Ga's by 9% and Zn's by 4%. No value here is corrected for that. In five defects' cells with the usual potentials, a cutoff of 600 eV or four k-points moved an element's in r²SCAN by under 1% on average. No larger cell was tried, and no second code has repeated a film.", "lab_check": "Against seven measured couplings of Zn, Ga and O in crystalline oxides and hydroxides, r²SCAN's median miss was 20%, which misses our bar of 15%, LAK's 20% and HSE06's 18%. r²SCAN's were 20 to 26% too small at three Ga, 43% at the one Zn, and up to 17% too large at three O. With semicore potentials, which we tried afterwards, its median miss was 18%. We found none at In or H, or in a film.", "series": "Quadrupole couplings: added H atoms in amorphous Ga–Zn oxide (Ga:Zn = 2:1)", "cell": {"name": "cell 4, site 161", "atoms_with_no_defect": "Ga48 Zn24 O96", "side_Å": 12.8, "film's_density_g/cm³": 5.08}, "charge": "−1", "hydrogen_is": "H on metal", "atoms_within_4_Å_of_the_defect_or_described_below,_by_their_numbers_in_this_cell,_xyz_in_Å": "H 168: 0.00 0.00 0.00; Zn 66: 0.83 -1.35 -0.51; Ga 42: -1.69 0.01 -0.04; O 161: -1.86 1.38 1.17; O 145: -1.86 -1.81 0.28; O 132: 1.39 1.19 -1.87; O 74: -0.40 -1.00 -2.44; O 121: 1.20 1.64 2.34; O 149: 1.12 -2.71 1.08; Ga 6: 0.14 0.64 -3.10; O 80: -0.83 2.94 -0.87; O 111: -2.77 0.42 -1.53; O 95: 2.60 -1.38 -1.26; Ga 30: -0.68 1.85 2.65; Ga 21: 0.91 2.89 -1.45; O 72: 0.25 -3.37 -1.27; Zn 56: -2.24 2.25 -2.06; O 86: -1.40 0.29 3.53; Ga 25: -1.63 -3.39 -0.86; Ga 45: -2.18 -2.72 1.90; Zn 55: 2.06 3.11 1.42", "about_this_form": ["This form came from a search for H on metal, which usually isn't the lowest at this charge: in r²SCAN a hydroxyl beside a metal–metal bond is often lower.", "The film doesn't go back once this defect is undone, so its changes include a lasting rearrangement."], "nuclei": [{"nucleus": "²H of atom 168", "is": "an H on metal", "neighbours_(and_how_many_O_each_metal_has)": "Zn at 1.66 Å (4 O), Ga at 1.69 Å (3 O); nearest O at 2.60 and 2.60 Å", "C_Q_MHz": {"r²SCAN": 0.065, "LAK": 0.068, "HSE06": 0.068}, "η": {"r²SCAN": 0.45, "LAK": 0.45, "HSE06": 0.45}}, {"nucleus": "¹⁷O of atom 95", "is": "the most changed O within 4 Å", "neighbours_(and_how_many_O_each_metal_has)": "Zn at 1.90 Å (4 O), Zn at 1.92 Å (4 O), Zn at 2.02 Å (5 O), Zn at 2.16 Å (5 O)", "from_the_defect_Å": 3.2, "in_the_perfect_film": "Ga at 1.92 Å (4 O), Zn at 1.94 Å (4 O), Zn at 2.00 Å (4 O), Zn at 2.16 Å (4 O)", "moved_from_there_Å": 0.63, "in_the_perfect_film_in_r²SCAN": {"C_Q_MHz": -1.49, "η": 1.0}, "C_Q_MHz": {"r²SCAN": 2.43, "LAK": 2.32, "HSE06": 2.47}, "η": {"r²SCAN": 0.19, "LAK": 0.19, "HSE06": 0.22}}, {"nucleus": "⁶⁷Zn of atom 66", "is": "the nearest metal to an H on metal", "neighbours": "O at 1.92, 2.12, 2.23 and 2.32 Å; H at 1.66 Å; nearest metal Ga at 2.90 Å", "from_the_defect_Å": 1.66, "in_the_perfect_film": "O at 1.98, 2.00, 2.02 and 2.13 Å; nearest metal Ga at 3.06 Å", "moved_from_there_Å": 1.89, "in_the_perfect_film_in_r²SCAN": {"C_Q_MHz": -21.4, "η": 0.85}, "C_Q_MHz": {"r²SCAN": -22.2, "LAK": -22.7, "HSE06": -23.2}, "η": {"r²SCAN": 0.73, "LAK": 0.74, "HSE06": 0.7}}], "other_atoms_within_4_Å": {"columns": "the atom (and its neighbours), its distance from the defect in Å, C_Q in MHz in the perfect film in r²SCAN, the same here in r²SCAN, LAK and HSE06, and η here in r²SCAN", "rows": ["Ga 42 (3 O and 1 H, was 4 O) 1.69 25.5 24.6 24.5 25.1 0.55", "O 161 (Ga3Zn, was Ga2Zn) 2.60 6.17 -4.12 -3.95 -4.27 0.80", "O 145 (Ga3) 2.60 5.77 5.73 5.41 5.88 0.21", "O 132 (Ga2Zn) 2.62 4.77 5.59 5.33 5.70 0.37", "O 74 (Ga2Zn2, was Ga3) 2.67 5.25 3.96 3.80 4.07 0.30", "O 121 (Ga2Zn, was Ga2Zn2) 3.10 2.29 4.73 4.52 4.77 0.59", "O 149 (Ga2Zn, was Ga2) 3.13 4.45 5.26 4.97 5.41 0.23", "Ga 6 (4 O) 3.16 -10.7 -11.2 -11.3 -12.0 0.59", "O 80 (Ga2Zn) 3.18 5.83 5.65 5.28 5.81 0.95", "O 111 (Ga2Zn) 3.19 5.67 -4.25 -4.11 -4.39 0.85", "Ga 30 (5 O) 3.30 8.0 14.7 14.8 15.2 0.30", "Ga 21 (4 O) 3.36 21.7 24.0 23.8 24.6 0.54", "O 72 (Ga2Zn2, was Ga2Zn) 3.61 5.68 3.86 3.72 3.92 0.46", "Zn 56 (4 O) 3.79 -16.7 -17.0 -17.3 -17.7 0.26", "O 86 (Ga3) 3.81 6.37 6.74 6.39 6.89 0.49", "Ga 25 (5 O) 3.86 -8.1 -11.8 -11.8 -12.3 0.75", "Ga 45 (4 O) 3.97 25.0 23.9 23.9 24.8 0.47", "Zn 55 (4 O) 3.99 16.6 20.9 21.1 20.9 0.73"]}, "run_times": ["r²SCAN ground state, with core levels and field gradients, in VASP, 2 runs (168 to 169 atoms): 762 to 1,078 s each on 16 vCPUs (AMD EPYC).", "LAK ground state, with core levels and field gradients, in VASP (169 atoms): 427 s on 16 vCPUs (AMD EPYC).", "HSE06 ground state, with core levels and field gradients, in VASP (169 atoms): 3,247 s on 16 vCPUs (Intel Xeon)."]}